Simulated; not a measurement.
{"formula": "CsZn2(BO3)Cl2", "space_group": "R32", "property": "effective masses", "method": {"name": "r²SCAN without spin–orbit coupling or phonons, as the bare bands' conductivity masses, averaged over each edge's carriers at 300 K", "program": "The DFT code and BoltzTraP2 26.3.1", "known_error": "In our tests against HSE06 with spin–orbit coupling, r²SCAN's mean masses were 8% off for the electrons of 12 semiconductors and 13% off for the holes of nine, which were mostly too light."}, "notes": ["A carrier's mass is the harmonic mean over directions.", "The distance to the next band is the least at one k-point, among the states within 0.1 eV of the edge.", "Values are capped at 50 mₑ. A heavier mass is only rough, and the interpolation's noise can make it far too light.", "Coordinates of k are in the reciprocal axes of the conventional cell.", "The remaining notes are on the crystal's structure and ground state.", "The gap in r²SCAN is typically 20 to 30% too narrow, by our tests."], "structure": {"cell": {"a": 4.992, "c": 28.923}, "sites": [["Cs", "3a", 0, 0, 0], ["Zn", "6c", 0, 0, 0.1905], ["B", "3b", 0, 0, 0.5], ["O", "9e", 0.2755, 0, 0.5], ["Cl", "6c", 0, 0, 0.2687]], "relaxed_in": "r²SCAN", "starting_structure": "a calculated one from the Open Quantum Materials Database"}, "values": {"electron_mass_mₑ": 0.5, "electron_masses_by_direction_mₑ": {"in the ab plane": 0.48, "along c": 0.54}, "electron_density_of_states_mass_mₑ": 0.49, "effective_density_of_conduction_states_at_300_K_per_cm3": 8.7e+18, "conduction_bottom_at": "Γ", "distance_to_the_next_conduction_band_eV": 2.19, "hole_mass_mₑ": 2.2, "hole_masses_by_direction_mₑ": {"in the ab plane": 1.5, "along c": "over 50"}, "hole_density_of_states_mass_mₑ": 5.5, "effective_density_of_valence_states_at_300_K_per_cm3": 3.2e+20, "valence_top_at": "near k = (0.33, 0.33, 0)", "distance_to_the_next_valence_band_eV": 0.37}, "ground_state": {"method": "r²SCAN", "program": "dft", "energy_above_hull_meV_per_atom": 11, "magnetic_order": "none"}, "notes_on_the_results": {"notes": ["Holes, whose edge lies at a point near k = (0.33, 0.33, 0): 1.49 mₑ in the ab plane and 930 along c, with a harmonic mean of 2.24. Their density-of-states mass, with all bands and valleys, is 5.51 mₑ. At the edge's own wavevector, the next band lies 0.53 eV lower. Among the states within 0.1 eV of the edge, that vertical distance falls to about 0.37 eV."]}, "run_times": {"this_property": ["r²SCAN single point with band energies, 2 runs (9 atoms, 49 k-points): 7 s (bands at 1 k-point) and 13 s (bands at 42 k-points) on 4 vCPUs (AMD EPYC).", "r²SCAN single point with band energies, 4 runs (9 atoms, 49 k-points): from 9 s (bands at 173 k-points) to 15 s (bands at 320 k-points) on 16 vCPUs (AMD EPYC), summing to 43 s.", "BoltzTraP2, band interpolation and Boltzmann transport (9 atoms, 3 bands, 333 irreducible k-points): 6 s on 4 vCPUs (Intel Xeon).", "Together these used 13 vCPU-minutes."]}}